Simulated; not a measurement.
{"formula": "Y3Zn4Ga4", "space_group": "Immm", "property": "surface energy and work function", "of": {"face": "(0 0 1)", "termination": "Ga, with 2 Zn at 0.77 Å beneath it as cut"}, "method": {"name": "r²SCAN on a slab", "program": "dft", "known_error": "In our r²SCAN tests, work functions were 0.2 eV too low on average and up to 0.7 (37 faces of 16 crystals), and five elements' mean surface energies within 21% of measurement; compounds' are untested."}, "notes": ["The surface stress is rough: in our test on one face of a metal, it went from 0.8 to 1.9 N/m with the mesh and the thickness.", "The cut breaks 13.8 Y–Ga (3.07 Å), 13.8 Y–Zn (3.22 Å) and 13.8 Zn–Ga (2.69 Å) bonds per nm², for the two new faces together.", "The slab is bare and stoichiometric. A learned potential (PET-OMat) chose its cut and starting positions, from which r²SCAN relaxed it. A reconstruction may have been missed, and no other thickness was tried."], "values": {"surface_energy_J_per_m2": 1.45, "work_function_eV": 4.45, "tensile_surface_stress_averaged_over_directions_N_per_m": 1.2, "outer_atoms_move_out_from_slab_middle_A": {"Ga": -0.21}}, "structure": {"cell": {"a": 4.293, "b": 6.762, "c": 14.267}, "sites": [["Y", "2a", 0, 0, 0], ["Y", "4j", 0.5, 0, 0.3726], ["Zn", "8l", 0, 0.3127, 0.335], ["Ga", "4h", 0, 0.1858, 0.5], ["Ga", "4i", 0, 0, 0.2189]], "relaxed_in": "r²SCAN", "starting_structure": "a guess, made by putting other elements into another crystal's structure, and relaxing or resizing it with learned potentials", "slab": {"atoms": 22, "thickness_A": 14.3, "surface_cell": {"a": 4.29, "b": 6.76, "gamma": 90.0}}}, "ground_state": {"method": "r²SCAN", "program": "dft", "energy_above_hull_meV_per_atom": 0, "magnetic_order": "none"}, "run_times": {"this_property": ["The learned potential PET-OMat, first guess at the structure, which DFT may not use (11 atoms): 11 s on 4 vCPUs (AMD EPYC).", "The learned potential PET-OMat, screening and relaxations of candidate slabs, 3 runs (at most 112 atoms): from 56 s (1 face) to 7.3 min (13 faces) on 16 vCPUs, summing to 9.2 min.", "r²SCAN relaxation in a fixed cell, 3 runs (cell with vacuum): from 41 s (22 atoms, 54 k-points, 4 steps) to 2.7 min (44 atoms, 20 k-points, 6 steps) on 16 vCPUs (Intel Xeon), summing to 5.1 min.", "r²SCAN single point, 6 runs: from 28 s (22 atoms, 104 k-points, cell with vacuum) to 2.5 min (44 atoms, 42 k-points, cell with vacuum) on 16 vCPUs (Intel Xeon), summing to 7.5 min.", "Together these used 5.8 vCPU-hours.", "These runs were for 3 cuts of its faces together."]}}